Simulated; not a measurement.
{"formula": "Sr2ZrO2S2", "space_group": "I4/mmm", "property": "effective masses", "method": {"name": "r²SCAN without spin–orbit coupling or phonons, as the bare bands' conductivity masses, averaged over each edge's carriers at 300 K", "program": "The DFT code and BoltzTraP2 26.3.1", "known_error": "In our tests against HSE06 with spin–orbit coupling, r²SCAN's mean masses were 8% off for the electrons of 12 semiconductors and 13% off for the holes of nine, which were mostly too light."}, "notes": ["A carrier's mass is the harmonic mean over directions.", "The distance to the next band is the least at one k-point, among the states within 0.1 eV of the edge.", "The remaining notes are on the crystal's structure and ground state.", "The gap in r²SCAN is typically 20 to 30% too narrow, by our tests."], "values": {"electron_mass_mₑ": 0.96, "electron_masses_by_direction_mₑ": {"in the ab plane": 1.4, "along c": 0.57}, "electron_density_of_states_mass_mₑ": 2.0, "effective_density_of_conduction_states_at_300_K_per_cm3": 7.1e+19, "conduction_bottom_at": "Γ", "distance_to_the_next_conduction_band_eV": 0.0, "hole_mass_mₑ": 0.88, "hole_masses_by_direction_mₑ": {"in the ab plane": 1.0, "along c": 0.69}, "hole_density_of_states_mass_mₑ": 1.7, "effective_density_of_valence_states_at_300_K_per_cm3": 5.4e+19, "valence_top_at": "Γ", "distance_to_the_next_valence_band_eV": 0.0}, "structure": {"cell": {"a": 4.198, "c": 15.385}, "sites": [["Sr", "4e", 0, 0, 0.3662], ["Zr", "2a", 0, 0, 0], ["O", "4c", 0, 0.5, 0], ["S", "4e", 0, 0, 0.1679]], "relaxed_in": "r²SCAN", "starting_structure": "a calculated one from the Alexandria database"}, "ground_state": {"method": "r²SCAN", "program": "dft", "energy_above_hull_meV_per_atom": 79, "magnetic_order": "none"}, "notes_on_the_results": {"notes": ["Two bands meet at the conduction bottom, to within 5 meV.", "Three bands meet at the valence top, to within 5 meV."]}, "run_times": {"this_property": ["r²SCAN single point with band energies, 4 runs (7 atoms, 64 k-points): from 10 s (bands at 48 k-points) to 21 s (bands at 167 k-points) on 4 vCPUs (Intel Xeon), summing to 56 s.", "r²SCAN single point with band energies, 2 runs (7 atoms, 64 k-points, bands at 320 k-points): 9 to 11 s each on 16 vCPUs (Intel Xeon).", "BoltzTraP2, band interpolation and Boltzmann transport (7 atoms, 6 bands, 435 irreducible k-points): 24 s on 4 vCPUs (AMD EPYC).", "Together these used 11 vCPU-minutes."]}}